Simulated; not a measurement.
{"formula": "Ag2ZnSiS4", "space_group": "Pc", "property": "pair of antisites", "of": {"defect": "Ag and Zn on each other's sites", "charge": 0}, "method": {"name": "r²SCAN supercell, relaxed in a fixed cell", "program": "dft", "known_error": "It wasn't checked against measurement; in seven tests a larger cell changed it by up to 0.34 eV, and may change it by more where the two atoms aren't neighbours or leave their sites."}, "notes": ["Two nearby atoms of unlike elements, from among Ag, Si and Zn, were exchanged in a supercell of 64 atoms that repeats every 12.1 Å, and all atoms were relaxed in the fixed cell.", "Only the neutral defect was calculated, though in a crystal with a gap a charged one may cost less.", "An element's sites are numbered in the order in which the structure lists them.", "The remaining notes are on the crystal's structure and ground state.", "r²SCAN puts Cu's and Ag's filled d levels too high, so such a compound's gap is typically 0.6 to 1.1 eV too narrow, and can close."], "structure": {"cell": {"a": 6.427, "b": 6.553, "c": 10.163, "beta": 128.8}, "sites": [["Ag", "2a", 0, 0.1536, 0], ["Ag", "2a", 0.234, 0.3205, 0.7475], ["Zn", "2a", 0.7418, 0.3142, 0.242], ["Si", "2a", 0.4979, 0.184, 0.4951], ["S", "2a", 0.1529, 0.1994, 0.4816], ["S", "2a", 0.4096, 0.3156, 0.2733], ["S", "2a", 0.6124, 0.1265, 0.0075], ["S", "2a", 0.8166, 0.3406, 0.7188]], "relaxed_in": "r²SCAN", "starting_structure": "a calculated one from the Materials Project"}, "values": {"energy_to_exchange_two_nearby_atoms_eV": 0.52}, "ground_state": {"method": "r²SCAN", "program": "dft", "energy_above_hull_meV_per_atom": 0, "magnetic_order": "none"}, "notes_on_the_results": {"notes": ["The cheapest pair is Ag2–Zn (3.92 Å), whose exchange takes 0.52 eV.", "The mean distance to the atoms that were nearest to each site goes from 2.54 to 2.38 Å with Zn on Ag2's site (4 S) and from 2.34 to 2.50 Å with Ag on Zn's site (4 S).", "The crystal's gap in r²SCAN is 2.25 eV, and the swap leaves no level deep in it, and no free electrons or holes.", "A learned potential (PET-OMat) gave DFT its first guesses, and found no other low minimum by pushing the atoms around this pair, leaving aside any in which it goes back. Also relaxed: Ag2–Zn (4.08 Å), at the same energy; Ag2–Zn (3.94 Å), 0.01 eV higher; Ag2–Zn (4.00 Å), 0.03 eV higher; Ag1–Zn (4.04 Å), 0.16 eV higher; Ag1–Zn (3.90 Å), 0.16 eV higher; Ag1–Zn (3.88 Å), 0.17 eV higher; Ag1–Zn (3.68 Å), 0.19 eV higher. Further pairs were relaxed only with that potential, which puts Si–Zn (3.91 Å), Si–Zn (3.85 Å), Si–Zn (3.81 Å) and 9 more higher, though it can misrank them."]}, "run_times": {"this_property": ["The learned potential PET-OMat, relaxations of a supercell with an antisite pair (64 atoms, 20 defect positions): 58 s on 16 vCPUs (Intel Xeon).", "r²SCAN relaxation in a fixed cell, 9 runs (64 atoms, 4 k-points): from 24 s to 34 s (both of those: 5 steps) on 16 vCPUs (AMD EPYC), summing to 4.2 min.", "r²SCAN single point, 20 runs (64 atoms): from 25 s (4 k-points, spin-polarised) to 44 s (16 k-points) on 16 vCPUs (AMD EPYC), summing to 11 min.", "r²SCAN single point, 2 runs (16 atoms): 10 s (16 k-points) and 20 s (64 k-points) on 4 vCPUs (AMD EPYC).", "Together these used 4.3 vCPU-hours.", "Its runs, timed or not, include those on the perfect crystal."]}}